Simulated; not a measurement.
{"formula": "Cu3Ti2Ta2O12", "space_group": "C2/m", "property": "refractive index and optical absorption", "method": {"name": "r²SCAN by independent particles, moved to HSE06's gap, without excitons, local fields, phonons or spin–orbit coupling", "program": "dft", "known_error": "We have no test on magnets, and in our tests on 54 other crystals with direct gaps over 1.2 eV, it missed the refractive index measured below the gap by 3% on average."}, "notes": ["The onsets share the error of HSE06's gap. In our tests on nine magnetic oxides of copper, HSE06's gap was always wider than the measured one, by 1.4 eV on average.", "The remaining notes are on the crystal's structure and ground state.", "r²SCAN can choose the wrong magnetic order, or give one to a crystal that really has none."], "caution": "Some of these results are doubtful; see the notes after them.", "structure": {"cell": {"a": 10.456, "b": 7.441, "c": 7.433, "beta": 134.67}, "sites": [["Cu", "2a", 0, 0, 0], ["Cu", "2b", 0, 0.5, 0], ["Cu", "2c", 0, 0, 0.5], ["Ti", "4e", 0.25, 0.25, 0], ["Ta", "4f", 0.25, 0.25, 0.5], ["O", "4i", 0.3155, 0, 0.0034], ["O", "4i", 0.3201, 0, 0.6305], ["O", "8j", 0.0004, 0.1886, 0.6826], ["O", "8j", 0.1887, 0.1824, 0.1885]], "relaxed_in": "r²SCAN", "starting_structure": "a calculated one from the Materials Project"}, "values": {"refractive_index_at_long_wavelengths": 2.29, "electronic_permittivity": 5.22, "refractive_index_at_589_nm": 2.38, "refractive_index_at_589_nm_by_polarisation": {"perpendicular to the ab plane": 2.36, "along b": 2.38, "along a": 2.38}, "birefringence_at_long_wavelengths": 0.022, "birefringence_at_589_nm": 0.028, "abbe_number": 18, "onset_of_direct_absorption_at_1_per_μm_eV": 3.63, "onset_above_band_gap_eV": 0.37, "onset_of_direct_absorption_at_10_per_μm_eV": 3.68, "direct_absorption_at_589_nm_per_μm": 0, "efficiency_of_an_ideal_solar_cell_0.5_μm_thick_by_direct_absorption_percent": 1.0}, "ground_state": {"method": "r²SCAN", "program": "dft", "energy_above_hull_meV_per_atom": 24, "magnetic_order": "antiferromagnetic"}, "notes_on_the_results": {"notes": ["Every transition is moved up by 2.05 eV, which makes the least direct gap 3.40 eV, as in HSE06. The band gap in HSE06 is 3.25 eV, and without phonons nothing is absorbed between the two.", "The transition across r²SCAN's least direct gap is forbidden or nearly so: its Kane energy 2|p|²/m is under 0.01 eV. The first transition at that point whose mean Kane energy is 1 eV or more lies 2.07 eV higher.", "The polarisations' onsets lie close together: their spread, from where one reaches 1 per μm to where all do, is 0.03 eV.", "Up to 10 eV, the mean ε₂, smoothed by 0.1 eV, has peaks of 3.3 at 3.8 eV, 7.3 at 6.2 eV and 5.4 at 7.4 eV.", "The shift exceeds the gap that it corrects, so the strength of the absorption near the edge is uncertain. Where that absorption is strong, the index is uncertain too, even at long wavelengths. In a magnet one shift for all transitions is crude, and those within an ion's own shell, which colour many such crystals, are missing.", "The remaining notes are on the crystal's structure and ground state.", "Without a U, the gap in r²SCAN of a compound with moments on an open d shell can be several times too narrow."]}, "run_times": {"this_property": ["HSE06 single point with band energies (38 atoms, 3×3×3 k-mesh, bands at 7 k-points, spin-polarised): 75 s on 32 vCPUs (AMD EPYC).", "r²SCAN single point with independent-particle optics (38 atoms, 96 k-points, 48-point k-mesh for the optics, 316 bands, k·p interpolation between the k-points, spin-polarised): 2.0 min on 16 vCPUs (AMD EPYC).", "r²SCAN single point with independent-particle optics (38 atoms, 96 k-points, 1 k-point for the optics, 87 empty bands, spin-polarised): 61 s on 16 vCPUs (AMD EPYC).", "Together these used 88 vCPU-minutes."]}}